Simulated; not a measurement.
{"formula": "K4UO5", "space_group": "P-1", "property": "large polarons", "method": {"name": "r²SCAN, by Fröhlich's model and Feynman's solution of it, from the band masses, the Born charges and the vibrations at Γ", "program": "dft", "known_error": "In our tests on six simple semiconductors and halides, the electrons' coupling lay within 20% of the value that follows from measurements in five (listed by Devreese, arXiv:cond-mat/0004497) and was half of it in CuCl (whose measured phonon we took from memory), and holes, edges of d or f bands and compounds of Pb, Bi or Po weren't tested."}, "notes": ["The values leave out spin–orbit coupling.", "The remaining notes are on the crystal's structure and ground state.", "Where empty 5f levels set the gap, that in r²SCAN can be far narrower than a hybrid functional's, and we haven't tested it against measurement.", "With spin–orbit coupling a gap in r²SCAN is usually too narrow, so it needn't be nearer the real one than the gap without."], "caution": "The crystal's structure or ground state is in some doubt; see the notes after the results.", "structure": {"cell": {"a": 6.451, "b": 6.474, "c": 9.714, "alpha": 108.86, "beta": 101.41, "gamma": 102.36}, "sites": [["K", "1a", 0, 0, 0], ["K", "1f", 0.5, 0, 0.5], ["K", "2i", 0.0008, 0.1979, 0.4031], ["K", "2i", 0.4813, 0.1963, 0.9034], ["K", "2i", 0.4963, 0.6113, 0.6973], ["U", "2i", 0.0055, 0.5949, 0.1963], ["O", "2i", 0.1814, 0.4305, 0.0352], ["O", "2i", 0.198, 0.2554, 0.6931], ["O", "2i", 0.1984, 0.716, 0.8415], ["O", "2i", 0.2068, 0.9077, 0.2362], ["O", "2i", 0.2113, 0.592, 0.3896]], "relaxed_in": "r²SCAN", "starting_structure": "a calculated one from the Materials Project"}, "values": {"electron_frohlich_coupling": null, "electron_polaron_binding_meV": null, "electron_polaron_mass_m_e": null, "hole_frohlich_coupling": null, "hole_polaron_binding_meV": null, "hole_polaron_mass_m_e": null, "mean_longitudinal_polar_phonon_meV": null}, "ground_state": {"method": "r²SCAN", "program": "dft", "energy_above_hull_meV_per_atom": 0, "magnetic_order": "none"}, "notes_on_the_results": {"notes": ["A vibration at Γ is too near zero to tell whether the crystal would distort. It lies at 10i cm⁻¹, and its kinetic energy is 92% K. The model can't be solved with that vibration. ε∞, which doesn't depend on the vibrations, is 3.03.", "The remaining notes are on the crystal's structure and ground state.", "Learned potentials relaxed some other structures of this formula and put them higher, and DFT didn't calculate them, so one may still be lower."]}, "run_times": {"this_property": ["r²SCAN DFPT Γ-point phonons, permittivity and Born charges with their ground state (20 atoms, 60 k-points, 96-point k-mesh for the field's response in a reduced basis): 51 min on 16 vCPUs (Intel Xeon).", "r²SCAN single point with band energies, 2 runs (20 atoms, 36 k-points, bands at 189 k-points): 20 to 25 s each on 16 vCPUs (AMD EPYC).", "Together these used 14 vCPU-hours."]}}